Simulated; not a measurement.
{"formula": "Cm2PoS2", "space_group": "P-3m1", "property": "electric field gradients and quadrupole couplings", "method": {"name": "r²SCAN+rVV10", "program": "dft", "known_error": "In our tests on 74 crystals, none a known magnet or with a U, 83 quadrupole couplings lay typically 10% from the measured ones, but small ones can be far off, and in four salts with nearly degenerate d orbitals Fe's Mössbauer splittings were mostly 1.6 to 3 times too large."}, "notes": ["The gradients are for atoms at rest. Vzz is the tensor's principal value of largest size. A coupling is the size of eQVzz/h, for the isotope's tabulated quadrupole moment Q (Stone, IAEA, INDC(NDS)-0833, 2021).", "Spin–orbit coupling is left out, which can move the gradients at and beside Cm and Po. In our tests it moved some heavy elements' by next to nothing, and Bi's in Bi₂Se₃ by over half.", "We haven't compared a gradient at Po with measurement, so the known error doesn't cover it.", "The gradients are those of the magnetic state, whose order, uneven filling of the orbitals or slight distortion can give a site a gradient or an asymmetry that the structure's symmetry forbids. Where it makes a site's atoms differ, the largest is given. An NQR line leaves out the hyperfine field of that order, which would split it.", "The remaining notes are on the crystal's structure and ground state.", "Rough estimates, from structures that learned potentials relaxed, put some other structures of this formula higher, and DFT didn't calculate them.", "Nearly all the compounds of Cm and Po from which the hull is built are copies of like elements' compounds, so a missing competing phase is likelier than usual.", "Without spin–orbit coupling, the gap in r²SCAN+rVV10 of a compound of Pb, Bi or Po can be far wider than the real one, as it is in PbTe and Bi₂Te₃.", "With spin–orbit coupling a gap in r²SCAN+rVV10 is usually too narrow, so it needn't be nearer the real one than the gap without.", "r²SCAN+rVV10 can choose the wrong magnetic order, or give one to a crystal that really has none."], "values": {"sites": {"Cm": {"Vzz_1e21_V_per_m2": null}, "Po": {"Vzz_1e21_V_per_m2": 0.95, "asymmetry": 0.0}, "S": {"Vzz_1e21_V_per_m2": -0.91, "asymmetry": 0.0, "Vzz_axis": "along c (towards a neighbouring Cm)", "isotope": "33S", "quadrupole_coupling_size_MHz": 1.52, "highest_NQR_line_MHz": 0.762}}}, "structure": {"cell": {"a": 4.587, "c": 7.781}, "sites": [["Cm", "2d", "1/3", "2/3", 0.2727], ["Po", "1a", 0, 0, 0], ["S", "2d", "1/3", "2/3", 0.634]], "relaxed_in": "r²SCAN+rVV10", "starting_structure": "a guess, made by putting other elements into another crystal's structure, with its cell estimated from like compounds, by learned potentials and a fit to DFT's volumes"}, "ground_state": {"method": "r²SCAN+rVV10", "program": "dft", "energy_above_hull_meV_per_atom": 0, "magnetic_order": "antiferromagnetic"}, "notes_on_the_results": {"notes": ["In 10²¹ V/m², Vzz comes out as +8.11 (asymmetry 0.00) at Cm. That isn't given as a value, since the f shell may be partly filled, and this calculation can't be relied on for which of its orbitals are filled.", "By Löwdin's projections, S's p orbital along the axis of Vzz holds 1.57 electrons, and the two across it 1.55 each on average. These counts move charge from anions to cations, so they compare only between sites with like neighbours, and to about 0.03 electron. In our tests an imbalance of under 0.2 electron followed the gradient poorly."]}, "run_times": {"this_property": ["r²SCAN+rVV10 single point with electric field gradients (5 atoms, 320 k-points, spin-polarised): 56 s on 4 vCPUs (Intel Xeon).", "r²SCAN+rVV10 single point (5 atoms, 320 k-points, spin-polarised): 46 s on 4 vCPUs (Intel Xeon).", "Together these used 6.8 vCPU-minutes."]}}